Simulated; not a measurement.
{"formula": "Ca2CuZn2P3", "space_group": "P6_3/mmc", "property": "point defect", "of": {"defect": "Cr on Zn's site"}, "method": {"name": "DD-RSH-CAM supercell at one k-point, with the atoms held where r²SCAN left them after a search in PBEsol, and corrected for its size", "program": "Our DFT code for the hybrid's energies, with VASP 6.6.1 for the search and the defect's orbitals, our DFT code for the band gap and the permittivities, our DFT code for the step to the valence-band top, and pydefect 0.10.1 for the correction", "known_error": "Only four levels of V to Ni in semiconductors were checked, which were 0.5 eV from measured ones on average and up to 1.2. Any check of this hybrid's levels against measurement, here or in the notes, used r²SCAN's step from the supercell's highest filled level to the valence-band top. None was repeated with the hybrid's own step, which is used here. That step is calculated in our DFT code. Those checks against measurement, and any on this hybrid's levels in the notes, took its energies from VASP, and weren't repeated with our DFT code's, which are used here."}, "notes": ["Charges from +4 to −2 were calculated, in a supercell of 112 atoms whose images lie 10.6 Å apart. There, at one mean-value k-point, away from Γ, VASP relaxed 38 defect structures with PBEsol, and then, with r²SCAN, the best at each charge that the defect held. A relaxation stops, often at its first step in the second functional, once it is predicted to gain under 4 meV more in the first or 8 meV in the second, and that gain is counted. One that runs out of steps may have up to 50 meV left. The size correction (after Kumagai and Oba) uses a static permittivity of 16 to 20 by axis.", "Where Cr has a partly filled d or f shell, its levels are less sure, since its structures and spins come from semilocal functionals, and a hybrid too can misplace such a shell.", "Only the nearest neighbours are listed, so longer bonds may be left out."], "caution": "The crystal's structure or ground state is in some doubt; see the notes after the results.", "values": {"host_band_gap_eV": 0.94, "stable_charges": [0, -1], "transition_levels": [{"charges": "0/-1", "above_valence_band_eV": 0.19, "below_conduction_band_eV": 0.75}]}, "structure": {"cell": {"a": 4.015, "c": 21.465}, "sites": [["Ca", "4e", 0, 0, 0.1586], ["Cu", "2c", "1/3", "2/3", 0.25], ["Zn", "4f", "1/3", "2/3", 0.5424], ["P", "2d", "1/3", "2/3", 0.75], ["P", "4f", "1/3", "2/3", 0.0749]], "relaxed_in": "r²SCAN", "starting_structure": "a measured one from the Crystallography Open Database"}, "ground_state": {"method": "r²SCAN", "program": "our DFT code", "energy_above_hull_meV_per_atom": 0, "magnetic_order": "none"}, "notes_on_the_results": {"notes": ["VASP then ran DD-RSH-CAM on five of the defect's structures and on the perfect cell, with the atoms held. Those are the states that were stable in r²SCAN or might become so, with any other spin that lay lowest in PBEsol but that neither of the two could hold, and the hybrid hasn't tested any other charge. The valence-band top is the perfect cell's highest level, moved by DD-RSH-CAM's own step from its k-point to the true top, and the gap of 0.9 eV is DD-RSH-CAM's by our DFT code. The step from the perfect cell's highest filled level to the valence-band top is 0.48 eV, by two DD-RSH-CAM runs in our DFT code on r²SCAN's structures: the perfect supercell at its one k-point, and the crystal's own cell on a k-mesh. Having only one k-point shifts that level, usually downwards through the exact exchange, and counting the step from it cancels that error. DD-RSH-CAM's share of exact exchange falls from 100% at short range to 10% at long range, which is the inverse of the crystal's electronic permittivity, and is half way between at 0.4 Å. In our tests DD-RSH-CAM gives Cu₂O its measured gap, but makes those of CuCl, CuBr and CuI 0.5 to 0.8 eV too wide. Our DFT code then ran each of VASP's DD-RSH-CAM supercells again, with its own PAW files, starting from VASP's spins, and sought no other spin. The hybrid's energies and forces, the potentials for its size corrections and the perfect cell's levels are all our DFT code's. VASP's runs give only the shapes and heights of the defect's orbitals, which decide whether a state counts, and the atoms' shares of the spin.", "As the Fermi level rises through the gap, the defect's charge goes from 0 to −1. (0/−1) lies 0.19 eV above the valence-band top and 0.75 eV below the conduction-band bottom. No positive state was found to be stable in the gap.", "Counting from the valence-band top, the study from r²SCAN's energies, in HSE06's gap of 0.9 eV, has (0/−1) at 0.13 eV. That puts (0/−1) 0.75 eV below HSE06's conduction-band bottom.", "At a charge of 0, with four unpaired electrons and 95% of the atoms' spin on one Cr, it has 4 P at 2.43 to 2.48 Å and 3 Zn at 2.89 Å, where Zn had 4 P at 2.42 to 2.52 Å and 3 Zn at 2.95 Å. At a charge of −1, with five unpaired electrons and 93% of the atoms' spin on one Cr, it has 4 P at 2.48 to 2.53 Å and 3 Zn at 2.85 Å, where Zn had 4 P at 2.42 to 2.52 Å and 3 Zn at 2.95 Å.", "In DD-RSH-CAM some of the charge is in a band at a charge of +1 and −2, so those are left out.", "These further numbers aren't settled. A state at a charge of +2 isn't counted, since a carrier is held only weakly or loosely, and a distortion that wasn't calculated might trap it. If it is counted, then by DD-RSH-CAM's own states, at +2, +1, 0, −1 and −2, the uncounted state at a charge of +2 misses being stable by 0.65 eV. The energy of so spread a hole depends on the cell. At its one k-point, the perfect crystal's highest filled level lies 0.48 eV below the valence-band top, and the hole gains up to 0.14 eV by exchange with itself.", "The remaining notes are on the crystal's structure and ground state.", "In r²SCAN, a gap as narrow as this crystal's is often half the real one, or less."]}, "run_times": {"this_property": ["Our DFT code, r²SCAN DFPT permittivity and Born charges with their ground state (16 atoms, 162 k-points, further k-points of its own for the field's response): 88 s on 16 vCPUs (AMD EPYC).", "Our DFT code, RPA@r²SCAN dielectric matrix at one q-point with its ground state (16 atoms, 4 k-points, 1,250 empty bands, 150 eV screening cutoff): 32 s on 16 vCPUs (AMD EPYC).", "Our DFT code, DD-RSH-CAM single point (16 atoms, 98 k-points): 2.0 min on 16 vCPUs (AMD EPYC).", "Our DFT code, DD-RSH-CAM's screened stand-in single point with band energies (16 atoms, 98 k-points, bands at 1 k-point): 2.9 min on 16 vCPUs (AMD EPYC).", "Our DFT code, r²SCAN single point (16 atoms, 72 k-points): 12 s on 4 vCPUs (AMD EPYC).", "Our DFT code, HSE06 single point with band energies (16 atoms, 98 k-points, bands at 1 k-point): 2.2 min on 16 vCPUs (AMD EPYC).", "Our DFT code, r²SCAN single point with band energies (16 atoms, 98 k-points, bands at 4 k-points): 12 s on 4 vCPUs (AMD EPYC).", "Our DFT code, r²SCAN DFPT Γ-point phonons, permittivity and Born charges with their ground state (16 atoms, 162 k-points, further k-points of its own for the field's response): 1.8 min on 16 vCPUs (AMD EPYC).", "pydefect, finite-size charge corrections, 42 runs: 2 to 4 s each on 4 vCPUs, summing to 1.7 min.", "pydefect, finite-size charge corrections, 4 runs: 2 to 4 s each on 16 vCPUs, summing to 13 s.", "Our DFT code, DD-RSH-CAM single point of the perfect supercell for the step to the valence-band top (112 atoms, 1 k-point): 79 s on 16 vCPUs (Intel Xeon).", "Our DFT code, DD-RSH-CAM single point with band edges for the step to the valence-band top (16 atoms, 98 k-points): 36 s on 16 vCPUs (Intel Xeon).", "Our DFT code, DD-RSH-CAM single point of a supercell, 3 runs (112 atoms, 1 k-point, spin-polarised): 9.3 to 17 min each on 16 vCPUs (Intel Xeon), summing to 43 min.", "Our DFT code, DD-RSH-CAM single point of a supercell, 3 runs (112 atoms, 1 k-point): from 16 min to 47 min (spin-polarised) on 4 vCPUs (Intel Xeon), summing to 82 min.", "Its runs, timed or not, include those on the perfect crystal, and the semilocal search for the defect's structures."]}}